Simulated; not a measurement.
{"formula": "Zr2Ni", "space_group": "I4/mcm", "property": "the bulk modulus, at the volume where the RPA's energy is least", "method": {"name": "the RPA on the bulk modulus, starting from the crystal as relaxed in r²SCAN", "program": "VASP 6.6.1; our DFT code", "by_quantity": ["bulk modulus: RPA"], "in_general": "Exact exchange plus correlation in the random-phase approximation (RPA), on r²SCAN's orbitals, at five volumes, without vibrations. The ground state's own method gives the curve's shape. Against measurements listed by Goldzak et al. (2022) and Levämäki et al. (2014), it missed on average by 2% for seven simple insulators, 4% for ten nonmagnetic transition metals and 7% for five soft metals. r²SCAN missed by 3, 8 and 6%. VASP gives the exchange and correlation energies, or our DFT code for a soft metal, and in a check the other repeats them. Our own scripts choose the cells, combine and extrapolate the runs, and fit the curve.", "caveats": ["The error is judged from the energies' scatter and their changes with the settings, and from the error of the volume, on which a modulus depends steeply. It leaves out the RPA's own error."]}, "notes": ["VASP calculated the energy by the RPA, with exact exchange, on r²SCAN's orbitals, at 14.99, 16.57, 18.31, 20.23 and 22.36 Å³ per atom. The cell's shape changes as it does under a slight pressure in r²SCAN. At each volume, r²SCAN relaxed the atoms.", "The error is judged from the energies' scatter and their changes with the settings, and from the error of the volume, on which a modulus depends steeply. It leaves out the RPA's own error. The calculations went as far as 64 k-points."], "values": {"bulk_modulus_by_the_RPA_in_GPa": 123}, "structure": {"cell": {"a": 6.472, "c": 5.245}, "sites": [["Zr", "8h", 0.1644, 0.6644, 0], ["Ni", "4a", 0, 0, 0.25]], "relaxed_in": "r²SCAN", "starting_structure": "a measured one from the Crystallography Open Database"}, "notes_on_the_results": {"notes": ["Bulk modulus by the RPA: 123 ± 10 GPa, at zero pressure and without vibrations. That is at 18.30 Å³ per atom, where its energy is least.", "From the same cells r²SCAN gives 122 GPa, at its own 18.31 Å³ per atom. The two methods' own moduli differ by no more than the error, so this doesn't settle which is the larger.", "At those volumes the RPA's energy lies 317, 76, 0, 66 and 248 meV per atom above the lowest of them, and r²SCAN's figures are 312, 72, 0, 66 and 247.", "r²SCAN's curve is scaled and tilted to fit the RPA's energies, which scatter about it by 1.5 meV per atom. The symmetry is kept, so nothing here tests whether the crystal is stable."], "on_the_method": {"uncertainty_of_the_calculation": {"bulk modulus": "9 GPa"}}}, "run_times": {"this_calculation": ["Our DFT code, r²SCAN relaxation in a fixed cell, 5 runs (6 atoms, 768 k-points): from 13 s (3 steps) to 27 s (4 steps) on 16 vCPUs, summing to 93 s.", "Our DFT code, r²SCAN relaxation in a fixed cell, 2 runs (6 atoms, 768 k-points): 45 s (3 steps) and 47 s (5 steps) on 4 vCPUs (Intel Xeon)."]}}